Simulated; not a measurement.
{"formula": "SrV2(PO4)2·2H2O", "space_group": "C2/m", "property": "Bader charges", "method": {"name": "r²SCAN+U (U = 1 eV on V), with Bader's analysis of the density", "program": "our DFT code", "known_error": "In our tests on over 100 crystals, our DFT code's and VASP's mean charges of an element differed by 0.01 e in the median, and by about 0.3 e at most, in perchlorates, where our DFT code's match a calculation with all the electrons."}, "notes": ["Sites are numbered by element in the order of the structure's list, and are given only where an element's atoms differ by 0.05 e or more.", "A Bader charge is not an oxidation state: in a salt it's usually smaller, and in an alloy it also counts how the atoms share the space.", "Our own script averages the atoms' charges, and gives any maximum of the density on a bond between two like atoms of a non-metal or metalloid to those atoms.", "The remaining notes are on the crystal's structure and ground state.", "In our tests on oxides, the gap in r²SCAN with a U missed measured ones by 0.5 eV on average, and was about as often too wide as too narrow.", "r²SCAN+U can choose the wrong magnetic order, or give one to a crystal that really has none."], "values": {"mean_charges_e": {"Sr": 1.71, "V": 1.57, "H": 0.65, "P": 3.87, "O": -1.52}, "charges_of_unlike_sites_e": {"H1": 0.61, "H2": 0.68, "O1": -1.3, "O2": -1.57, "O3": -1.57, "O4": -1.57}, "mean_basin_volumes_Å3": {"Sr": 17.2, "V": 10.0, "H": 1.5, "P": 2.8, "O": 14.0}}, "structure": {"cell": {"a": 9.052, "b": 6.045, "c": 7.578, "beta": 114.53}, "sites": [["Sr", "2a", 0, 0, 0], ["V", "4f", 0.25, 0.25, 0.5], ["H", "4i", 0.0733, 0, 0.6425], ["H", "4i", 0.2498, 0, 0.7976], ["P", "4i", 0.4117, 0, 0.2168], ["O", "4i", 0.1823, 0, 0.6486], ["O", "4i", 0.2911, 0, 1.0045], ["O", "4i", 0.3058, 0, 0.3364], ["O", "8j", 0.0189, 0.2901, 0.2644]], "relaxed_in": "r²SCAN+U (U = 1 eV on V)", "starting_structure": "a calculated one from the Open Quantum Materials Database"}, "ground_state": {"method": "r²SCAN+U", "program": "our DFT code", "energy_above_hull_meV_per_atom": 25, "magnetic_order": "antiferromagnetic"}, "run_times": {"this_property": ["Our DFT code, r²SCAN+U single point with Bader charges (19 atoms, 192 k-points, spin-polarised): 39 s on 16 vCPUs (Intel Xeon)."]}}